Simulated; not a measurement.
{"formula": "CdS", "space_group": "F-43m", "property": "a dopant's or impurity's charge states, levels and formation energy", "of": {"defect": "interstitial Si"}, "series": ["Guests between the atoms in CdS (F-43m)", "Si between the atoms in different crystals"], "results": {"r²SCAN": {"method": {"name": "r²SCAN supercell at one k-point, searched from several starting structures in PBEsol, corrected for its size, and set against HSE06's band edges, with the energies of the states that are stable or nearly so from a larger supercell of 128 atoms", "program": "VASP 6.6.1 for the supercells and the alignment of the band edges, and our DFT code for the host's permittivities, gap in HSE06 and competing phases, with our own scripts for the search, the relaxations and the size correction", "known_error": "As it's run here, against 10 measured levels of interstitials (all in Si or Ge), this method was 0.08 eV off on average, or 7% of the gap (18% at worst), where guessing mid-gap is 27% off. Any that it didn't find in the gap (2) count as at its edge. That passed our mark. The tests of the method as it's run here weren't blind: the calculation, and our rules for which values count, were refined after results on those cases had been seen, though nothing was fitted to them. Formation energies were checked only for 8 interstitial 3d metals in Si, and were 0.43 eV (16%) from measured ones on average, and mostly too low.", "formation_energies": "They are VASP's, all lowered by 0.03 eV, which is our DFT code's difference from it on single points at a charge of +2, each with its own elements. That is because VASP's PAW files here are lighter."}, "values": {"host_band_gap_in_HSE06_eV": 2.11, "stable_charges": [4, 2, 0], "further_charges_may_be_stable": true, "transition_levels": [{"charges": "+4/+2", "above_valence_band_eV": 0.98, "below_conduction_band_eV": 1.13}, {"charges": "+2/0", "above_valence_band_eV": 1.81, "below_conduction_band_eV": 0.29}], "formation_energy_with_fermi_level_at_valence_band_top_eV": {"+4": -1.95, "+3": -0.48, "+2": 0.01, "+1": 1.86, "0": 3.64, "-1": 5.98, "-2": 8.79}, "formation_energy_with_fermi_level_in_mid_gap_eV": 2.12, "growth_for_these_energies": {"favours_the_defect": "most", "chemical_potentials_from_elements_at_0_K_eV": {"Si": 0.0}, "in_equilibrium_with": ["elemental Si"]}, "capture_of_a_carrier": {"charge_before": 3, "captures": "hole", "zero_phonon_line_eV": 1.47, "relaxation_energy_eV": 0.79, "mean_phonon_energy_meV": null, "huang_rhys_factor": null, "classical_barrier_to_nonradiative_capture_eV": null, "emission_peak_if_radiative_eV": 0.68, "emission_width_at_300_K_eV": 0.49}}, "bader_charges": {"method": "Bader's partition of r²SCAN's density in our DFT code, on VASP's structures and spins, in units of e. They are usually much smaller than formal charges.", "by_the_cell's_charge": {"+4": {"guest": 2.67, "nearest_neighbours": [{"element": "S", "count": 4, "mean_charge": -1.15, "in_the_perfect_crystal": -0.94}]}, "+2": {"guest": 1.78, "nearest_neighbours": [{"element": "Cd", "count": 1, "mean_charge": 0.65, "in_the_perfect_crystal": 0.94}, {"element": "S", "count": 3, "mean_charge": -1.13, "in_the_perfect_crystal": -0.94}]}, "0": {"guest": 0.77, "nearest_neighbours": [{"element": "Cd", "count": 2, "mean_charge": 0.66, "in_the_perfect_crystal": 0.94}, {"element": "S", "count": 1, "mean_charge": -1.26, "in_the_perfect_crystal": -0.94}]}}}, "second_code": {"method": "Our DFT code repeated the stable states in r²SCAN as single points on VASP's structures and spins, with its own PAW files and its own energies of the elements. It then searched each for a lower electronic state, with the spin free and the atoms held. The structures, the band edges, any change in a larger supercell and any hydrogen-like estimate are taken from the first calculation, so those aren't checked.", "levels_above_valence_band": {"(+4/+2)": {"VASP_eV": 0.98, "dft_eV": 1.01, "difference_as_percent_of_the_gap": 1.4}, "(+2/0)": {"VASP_eV": 1.81, "dft_eV": 1.82, "difference_as_percent_of_the_gap": 0.3}}, "formation_energy_from_the_elements_in_mid_gap": {"VASP_eV": 2.15, "dft_eV": 2.12, "difference_as_percent": -1.4}, "search_by_charge": {"+4": "It found no state more than 0.05 eV lower.", "+2": "It found no state more than 0.05 eV lower.", "0": "It found no state more than 0.05 eV lower."}}}, "HSE06": {"method": {"name": "HSE06 supercell at one k-point, with the atoms relaxed from where r²SCAN left them after a search in PBEsol, and corrected for its size, with r²SCAN's changes of energy in a larger supercell of 128 atoms", "program": "Our DFT code, after the semilocal runs in VASP 6.6.1, with our own scripts for the search, the relaxations and the size correction", "known_error": "As it's run here, against 9 measured levels of interstitials (all in Si or Ge), this method was 0.13 eV off on average, or 12% of the gap (28% at worst), where guessing mid-gap is 26% off. Any that it didn't find in the gap (2) count as at its edge. That missed our pass mark, since it lacked over a fifth of the levels. It gave no value for 1 more. The tests of the method as it's run here weren't blind: the calculation, and our rules for which values count, were refined after results on those cases had been seen, though nothing was fitted to them."}, "values": {"host_band_gap_eV": 2.11, "stable_charges": [4, 2, 0], "further_charges_may_be_stable": true, "transition_levels": [{"charges": "+4/+2", "above_valence_band_eV": 1.07, "below_conduction_band_eV": 1.04}, {"charges": "+2/0", "above_valence_band_eV": 1.86, "below_conduction_band_eV": 0.24}]}}, "DD-RSH-CAM": {"method": {"name": "DD-RSH-CAM supercell at one k-point, with the atoms relaxed from where r²SCAN left them after a search in PBEsol, and corrected for its size, with r²SCAN's changes of energy in a larger supercell of 128 atoms", "program": "Our DFT code, after the semilocal runs in VASP 6.6.1, with our own scripts for the search, the relaxations and the size correction", "known_error": "As it's run here, against 9 measured levels of interstitials (all in Si or Ge), this method was 0.23 eV off on average, or 20% of the gap (54% at worst), and mostly too high, where guessing mid-gap is 26% off. Any that it didn't find in the gap (2) count as at its edge. That missed our pass mark, since it lacked over a fifth of the levels. It gave no value for 1 more. The tests of the method as it's run here weren't blind: the calculation, and our rules for which values count, were refined after results on those cases had been seen, though nothing was fitted to them."}, "values": {"host_band_gap_eV": 2.68, "stable_charges": [4, 2, 0], "further_charges_may_be_stable": true, "transition_levels": [{"charges": "+4/+2", "above_valence_band_eV": 1.44, "below_conduction_band_eV": 1.24}, {"charges": "+2/0", "above_valence_band_eV": 2.32, "below_conduction_band_eV": 0.36}]}}}, "agreement": "The functionals r²SCAN, HSE06 and DD-RSH-CAM agree that this defect can turn positive (a donor level), and that it is stable at a charge of +4, +2 and 0. A level counts here however deep it is, and needn't dope the crystal. Further charges may be stable in each. Of the levels that can be compared, (+4/+2) differs most: r²SCAN, HSE06 and DD-RSH-CAM put it 46%, 51% and 54% of the way up their gaps, and differ by 8% of the gap. These results aren't independent: the hybrids start from r²SCAN's structures and spins, or from each other's, and try no other charge, and r²SCAN takes HSE06's band edges.", "formation_energy_from_the_elements_in_mid_gap": {"about": "The guest comes from its element at 0 K, and any atom that it replaces returns to its own, so no compound limits their chemical potentials. The Fermi level is in the middle of HSE06's gap, and each method has its own lowest charge there. The elements have r²SCAN's structures and magnetic orders in each method, but for weak moments and moves worth under 0.05 eV, and any change that r²SCAN found in a larger supercell is added in each. Unless it's noted otherwise, the r²SCAN and rev-vdW-DF2 values are VASP's, shifted by our DFT code's difference from it on single points in r²SCAN. The HSE06 value comes from the same code and supercells as its levels, with no dispersion forces. The rev-vdW-DF2 value comes from single points in VASP on r²SCAN's structures and spins, at each charge within 0.5 eV of the lowest in r²SCAN. HSE06's and rev-vdW-DF2's formation energies haven't been checked against measurements. The charge in mid-gap is +2 in r²SCAN, +4 in HSE06, +2 in rev-vdW-DF2.", "r²SCAN": {"program": "VASP, shifted towards our DFT code", "charge": 2, "energy_eV": 2.12}, "HSE06": {"program": "our DFT code", "charge": 4, "energy_eV": 2.15, "by_charge_with_fermi_level_at_valence_band_top_eV": {"+4": -2.07, "+2": 0.07, "0": 3.8}}, "rev-vdW-DF2": {"program": "VASP, shifted towards our DFT code", "charge": 2, "energy_eV": 1.92}, "agreement": {"on_the_sign": "they agree", "spread_eV": 0.23, "spread_as_percent_of_the_mean_size": 11}}, "explaining_quantities": {"about": "These are for the first supercell, and the charges that came out stable, except those whose energy is only an estimate. Each functional relaxes from the last one's structure, and stops once it's predicted to gain under 8 meV more (16 in r²SCAN, after its first step), so distances may be a few hundredths of an Å off its own minimum, or still the last one's. One k-point can split bonds that should be equal, by as much as 6% for a soft centre in a narrow gap, and so a splitting of that size doesn't show a real distortion. A guest's move off its site may be false too. Orbitals are Kohn–Sham ones at the supercell's one k-point, which misses the band edges, and count from that functional's own valence-band top with no correction for the cell's charge, so they aren't transition levels. The nearest atoms needn't all be bonded.", "host_band_edges_on_r²SCAN's_structure_with_the_mean_potentials_aligned": {"r²SCAN": {"valence_band_top_eV": 0.0, "conduction_band_bottom_eV": 1.53}, "HSE06": {"valence_band_top_eV": -0.39, "conduction_band_bottom_eV": 1.72}}, "host_static_permittivity_in_r²SCAN_principal_values": [9.1, 9.1, 9.1], "r²SCAN": {"moments_and_shares": "within VASP's atomic spheres", "by_charge": {"+4": {"nearest_atoms_Å": {"S": [2.16, 2.16, 2.17, 2.19]}, "largest_move_of_a_host_atom_Å": 3.02, "the_cell's_moment_μB": 0, "highest_filled_orbital": {"eV": -0.14, "percent_on_the_guest": 0}, "lowest_empty_orbital": {"eV": 2.11, "percent_on_the_guest": 2}}, "+2": {"nearest_atoms_Å": {"S": [2.19, 2.19, 2.21], "Cd": [2.46]}, "largest_move_of_a_host_atom_Å": 2.46, "the_cell's_moment_μB": 0, "highest_filled_orbital": {"eV": 0.24, "percent_on_the_guest": 14}, "lowest_empty_orbital": {"eV": 2.27, "percent_on_the_guest": 2}}, "0": {"nearest_atoms_Å": {"S": [2.05], "Cd": [2.48, 2.48, 3.28]}, "largest_move_of_a_host_atom_Å": 1.84, "the_cell's_moment_μB": 0, "highest_filled_orbital": {"eV": 1.05, "percent_on_the_guest": 17}, "lowest_empty_orbital": {"eV": 2.15, "percent_on_the_guest": 44}}}}, "HSE06": {"moments_and_shares": "Hirshfeld's and Voronoi's, in our DFT code", "by_charge": {"+4": {"nearest_atoms_Å": {"S": [2.16, 2.16, 2.17, 2.18]}, "largest_move_of_a_host_atom_Å": 3.01, "the_cell's_moment_μB": 0, "highest_filled_orbital": {"eV": -0.18, "percent_on_the_guest": 0}, "lowest_empty_orbital": {"eV": 2.75, "percent_on_the_guest": 2}}, "+2": {"nearest_atoms_Å": {"S": [2.2, 2.2, 2.21], "Cd": [2.49]}, "largest_move_of_a_host_atom_Å": 2.46, "the_cell's_moment_μB": 0, "highest_filled_orbital": {"eV": 0.33, "percent_on_the_guest": 19}, "lowest_empty_orbital": {"eV": 2.9, "percent_on_the_guest": 2}}, "0": {"nearest_atoms_Å": {"S": [2.06], "Cd": [2.5, 2.5, 3.29]}, "largest_move_of_a_host_atom_Å": 1.84, "the_cell's_moment_μB": 0, "highest_filled_orbital": {"eV": 1.17, "percent_on_the_guest": 25}, "lowest_empty_orbital": {"eV": 2.87, "percent_on_the_guest": 52}}}}, "DD-RSH-CAM": {"moments_and_shares": "Hirshfeld's and Voronoi's, in our DFT code", "by_charge": {"+4": {"nearest_atoms_Å": {"S": [2.15, 2.15, 2.17, 2.18]}, "largest_move_of_a_host_atom_Å": 3.01, "the_cell's_moment_μB": 0, "highest_filled_orbital": {"eV": -0.2, "percent_on_the_guest": 0}, "lowest_empty_orbital": {"eV": 3.34, "percent_on_the_guest": 2}}, "+2": {"nearest_atoms_Å": {"S": [2.19, 2.19, 2.2], "Cd": [2.5]}, "largest_move_of_a_host_atom_Å": 2.47, "the_cell's_moment_μB": 0, "highest_filled_orbital": {"eV": 0.44, "percent_on_the_guest": 21}, "lowest_empty_orbital": {"eV": 3.5, "percent_on_the_guest": 2}}, "0": {"nearest_atoms_Å": {"S": [2.05], "Cd": [2.53, 2.53, 3.29]}, "largest_move_of_a_host_atom_Å": 1.84, "the_cell's_moment_μB": 0, "highest_filled_orbital": {"eV": 1.34, "percent_on_the_guest": 27}, "lowest_empty_orbital": {"eV": 3.48, "percent_on_the_guest": 53}}}}}, "structure": {"host": {"relaxed_in": "r²SCAN", "relaxed_by": "our DFT code", "cell": {"a": 5.878}, "sites": [["Cd", "4a", 0, 0, 0], ["S", "4c", 0.25, 0.25, 0.25]], "starting_structure": "a measured one from the Crystallography Open Database"}, "defect_in_r²SCAN": {"supercell_vectors_Å": [[-8.816, 0.0, 8.816], [0.0, 8.816, 8.816], [-8.816, 8.816, 0.0]], "the_16_nearest_atoms_from_the_guest_by_charge_Å": {"+4": [["S", -1.26, 1.21, -1.27], ["S", 1.27, 1.21, 1.26], ["S", -1.24, -1.28, 1.24], ["S", 1.24, -1.31, -1.24], ["Cd", -0.04, -3.16, 0.02], ["Cd", 2.91, 2.82, -0.09], ["Cd", -0.08, 2.82, 2.91], ["Cd", -2.92, 2.82, 0.07], ["Cd", 0.07, 2.82, -2.92], ["Cd", 2.93, -0.09, 2.92], ["Cd", -2.92, -0.1, -2.94], ["Cd", 3.01, -0.05, -3.03], ["Cd", -3.06, -0.03, 3.04], ["Cd", 3.22, -3.18, 0.14], ["Cd", -0.16, -3.19, -3.24], ["Cd", 0.16, -3.2, 3.25]], "+2": [["S", -1.41, 1.3, -1.05], ["S", 1.05, 1.3, 1.42], ["S", 1.4, -0.99, -1.4], ["Cd", -0.74, -2.23, 0.73], ["Cd", 2.78, -2.72, 0.15], ["Cd", -0.15, -2.72, -2.78], ["Cd", 2.6, 2.93, 0.12], ["Cd", -0.11, 2.93, -2.6], ["S", -2.48, -2.1, 2.47], ["Cd", -3.12, 0.03, -2.66], ["Cd", 2.66, 0.02, 3.12], ["Cd", 2.9, 0.46, -2.9], ["Cd", -0.28, 3.05, 3.13], ["Cd", -3.13, 3.06, 0.28], ["S", -1.66, -4.04, -1.11], ["S", 1.12, -4.04, 1.65]], "0": [["S", -0.02, 2.05, -0.02], ["Cd", 1.57, -1.11, 1.56], ["Cd", -1.56, -1.13, -1.56], ["Cd", -1.84, 2.0, 1.84], ["Cd", 1.85, 2.0, -1.84], ["S", 0.03, -2.68, 2.9], ["S", 2.91, -2.68, 0.02], ["S", -0.02, -2.69, -2.91], ["S", -2.91, -2.7, -0.02], ["S", -2.96, 0.09, 2.96], ["S", 2.96, 0.09, -2.96], ["S", -3.0, 0.32, -3.01], ["S", 3.02, 0.32, 3.02], ["S", -0.05, 3.21, 3.15], ["S", 3.15, 3.21, -0.04], ["S", -3.15, 3.22, 0.05]]}}}, "notes": {"on all the methods": ["Charges from +4 to −2 were calculated, in a supercell of 54 atoms whose images lie 12.5 Å apart. There, at one mean-value k-point, away from Γ, VASP relaxed 120 defect structures with PBEsol, and then, with r²SCAN, the best at each charge that the defect held. A relaxation stops, often at its first step in the second functional, once it is predicted to gain under 4 meV more in the first or 8 meV in the second (16 after its first step), and that gain is counted. One that runs out of steps may have up to 50 meV left. The size correction (after Kumagai and Oba) uses a static permittivity of 9.1. Of the structures in PBEsol, 60 began from random places, at charges of +4, +2, +1, 0 and −1, and seven of these came to no usable end. Where PBEsol left other forms near the best there, the lowest few were relaxed in r²SCAN too. Last, 14 in PBEsol began from the best structure of a nearby charge. That stage, with its finds carried to nearby charges, lowered the first supercell's own state by 0.30 eV at +1.", "Only its likeliest places and some random ones were calculated, so a lower one may have been missed.", "A guest that takes a host atom's site, and leaves that atom between the others, can count as this defect too, but the search often misses such forms. The values aren't compared with those of the two as separate defects, which may cost less.", "At a charge of +4 and +2 it has in effect taken one Cd's site in the first supercell, so the atom without a site is the host's.", "At a charge of 0 it has in effect taken one S's site in the first supercell, so the atom without a site is the host's.", "Only the nearest neighbours are listed, so longer bonds may be left out.", "Every value leaves out spin–orbit coupling, which in r²SCAN narrows the host's gap by 0.02 eV (1%).", "The host was relaxed with its symmetry kept. On a coarser k-mesh that both codes took, VASP's gap with the supercell's PAW files differs from our DFT code's in HSE06 by −0.006 eV (−0.3%), and in DD-RSH-CAM by +0.008 eV (+0.3%).", "DD-RSH-CAM's share of exact exchange comes from the electronic permittivity in r²SCAN, and wasn't made self-consistent. Fitted to the screening in the random-phase approximation on r²SCAN's bands, its inverse range is 1.23 Å⁻¹.", "The search can still miss a lower structure. In 91 settled defects of a random sample, twelve further random starting structures at each charge that they held lowered the least energy at some Fermi level by over 0.1 eV in 11, in r²SCAN's first supercell. The median of those falls was 0.4 eV (17% of the gap), and the largest 1.9 eV. Counting unstable charges too, 27 of 424 states fell by over 0.1 eV. This record's values include no such further random structures.", "At a charge of +1, the stage with random starts replaced the search's earlier state, for a gain of under 0.5 eV. That earlier state didn't go on to any larger supercell or hybrid, where it could be the lower. ", "To scale any error here, 0.1 eV is 4.7% of this crystal's gap in HSE06. The tests and other runs of ours that the methods' notes cite mostly used earlier builds of the programs."], "on r²SCAN": ["Aligned by the mean electrostatic potential, HSE06's valence-band top lies 0.39 eV below r²SCAN's, and its conduction-band bottom 0.19 eV above r²SCAN's, whose gap is 1.53 eV with the supercell's settings. Unless it is said below, a deep level stays put while those edges move, so its depth changes by that edge's shift.", "With r²SCAN, VASP also relaxed the states that are stable or nearly so in a larger supercell, of 128 atoms whose images lie 16.6 Å apart, and corrected them likewise. That changed their energies by 0.00 eV at +4, −0.02 eV at +3, +0.13 eV at +2, −0.05 eV at +1, −0.02 eV at 0 and −0.01 eV at −1. The results include those changes, while the structures and the relaxation that follows a capture are the first cell's. Any other charge takes the change of the nearest one that was repeated. Counting from the valence-band top, the first cell alone gave (+4/+2) at 0.91 eV; (+2/0) at 1.89 eV. A still larger cell might move the formation energy by up to as much again, either way.", "The level (+4/+2) takes more than one electron at once (negative U), and there the charge +3 lies 0.49 eV higher. The level (+2/0) takes more than one electron at once, but there the charge +1 lies 0.04 eV higher, so near that a negative U isn't shown. No negative state was found to be stable in the gap (though the crossing (0/−1) lies only 0.24 eV inside the conduction band).", "At a charge of +2, it has 3 S at 2.20 Å and 1 Cd at 2.46 Å, and one Cd atom has moved 2.5 Å away from it. At a charge of +4, it has 4 S at 2.16 to 2.19 Å, and one Cd atom has moved 3.0 Å away from it. At a charge of 0, it has 1 S at 2.05 Å and 2 Cd at 2.48 Å, and one S atom has moved 1.8 Å away from it.", "At a charge of +3 the defect can capture a hole from the valence-band top, which frees 1.47 eV. The atoms then rearrange, by 34.6 amu^½ Å in mass-weighted distance, and give 0.79 eV to phonons, so the emission peaks at 0.68 eV. Of that relaxation, 0.38 eV is the correction for the cell's size, mostly for the ions' polarisation beyond it. The motion and its forces are only those within the cell. An atom moves by 1.5 Å or more, even to the nearest copy of the final structure. Any error in HSE06's gap passes into these energies. The two charges' structures weren't found in matching places and orientations, and copies that are alike in the crystal can differ in energy in this supercell at its one k-point. So the final state was relaxed again from its copy nearest the initial structure, and ended 0.06 eV lower. The relaxation above is to the state as first found, and is unsure by at least that difference, which is 8% of it. This capture is at the level (+4/+3), 1.47 eV above the valence-band top and 0.64 eV below the conduction-band bottom. That isn't among the levels above, since the state at a charge of +3 misses being stable by 0.49 eV where it comes nearest. In that state, with one unpaired electron and 55% of the atoms' spin on one Si and two Cd, it has 4 S at 2.18 to 2.22 Å. One pair of parabolas doesn't describe so long a move, so the phonons' energy, the Huang–Rhys factor and the barrier can't be trusted. In our tests of an earlier version of this method in GaN, emission peaks were 0.15 to 0.9 eV too low, or 4 to 26% of its gap. The guest has a host atom's site at a charge of +4 but not at +3, so the zero-phonon line and any relaxation energy include that rearrangement, which a capture may not bring about.", "With the Fermi level less than 0.49 eV above the valence-band top its energy is below zero, so it would form until it had pushed the Fermi level back.", "The size correction reaches 3.1 eV in the first supercell, so the energy at a charge of +4 and +3 is less sure.", "The chemical potentials rest on energies at 0 K in r²SCAN, by our DFT code, of the elements, the host and any competing phases, each relaxed within its symmetry and searched for lower magnetic states in small cells. Those phases were picked from lists of known and predicted crystals by earlier calculations and learned potentials' estimates, so one may have been missed. Unmeasured cells that seem to be only the host with a little of the guest weren't counted."], "on HSE06": ["Our DFT code then relaxed the perfect cell and eight of the defect's structures in HSE06, on the same lattice. The perfect cell's atoms hardly moved. The valence-band top is the perfect cell's highest level, moved by HSE06's step from its k-point to the true top, and the gap of 2.1 eV is HSE06's by our DFT code.", "At each structure's end our DFT code searched for a lower electronic state, with the net spin free. The atoms were held in that search, so it can miss a state that is lower only once they have moved. For the states that count it found none more than 0.03 eV lower.", "With r²SCAN, VASP also relaxed the states that are stable or nearly so in a larger supercell, of 128 atoms whose images lie 16.6 Å apart, and corrected them likewise. That changed their energies by 0.00 eV at +4, −0.02 eV at +3, +0.13 eV at +2, −0.05 eV at +1, −0.02 eV at 0 and −0.01 eV at −1. HSE06 wasn't run in that cell, and its energies at those charges are given the same changes. Any other charge takes the change of the nearest one that was repeated.", "As the Fermi level rises through the gap, the defect's charge goes from +4 to +2, then 0. (+4/+2) lies 1.07 eV above the valence-band top and 1.04 eV below the conduction-band bottom. It takes more than one electron at once (negative U), and there the charge +3 lies 0.38 eV higher. (+2/0) lies 1.86 eV above the valence-band top and 0.24 eV below the conduction-band bottom. It takes more than one electron at once, but there the charge +1 lies 0.04 eV higher, so near that a negative U isn't shown. No negative state was found to be stable in the gap (though the crossing (0/−1) lies only 0.36 eV inside the conduction band).", "Counting from the valence-band top, the study from r²SCAN's energies, in the same gap, has (+4/+2) at 0.98 eV; (+2/0) at 1.81 eV.", "At a charge of +2, it has 3 S at 2.20 Å and 1 Cd at 2.49 Å, and one Cd atom has moved 2.5 Å away from it. At a charge of +4, it has 4 S at 2.17 Å, and one Cd atom has moved 3.0 Å away from it. At a charge of 0, it has 1 S at 2.06 Å and 2 Cd at 2.50 Å, and one S atom has moved 1.8 Å away from it.", "The defect's own relaxation in HSE06 gained 0.01 eV at +4, 0.01 eV at +3, 0.01 eV at +2, 0.01 eV at +1, 0.01 eV at 0, 0.01 eV at −1 and 0.02 eV at −2.", "The following capture's numbers are only for information, and aren't settled, since one of its two states isn't counted as stable. At a charge of +3 the defect can capture an electron from the conduction-band bottom, which frees 1.42 eV. The atoms then rearrange, by 32.8 amu^½ Å in mass-weighted distance, and give 1.32 eV to phonons, so the emission peaks at 0.09 eV. Of that relaxation, 0.16 eV is the correction for the cell's size, mostly for the ions' polarisation beyond it. The motion and its forces are only those within the cell. An atom moves by 1.5 Å or more, even to the nearest copy of the final structure. Any error in HSE06's gap passes into these energies. So this capture's relaxation probably includes a step from one well to another, which one pair of parabolas doesn't describe, and no phonon energy, Huang–Rhys factor, barrier or width is given. The two charges' structures weren't found in matching places and orientations, and copies that are alike in the crystal can differ in energy in this supercell at its one k-point. So the final state was relaxed again from its copy nearest the initial structure, and ended 0.20 eV higher. The relaxation above is to the state as first found, and is unsure by at least that difference, which is 15% of it. This capture is at the level (+3/+2), 0.69 eV above the valence-band top and 1.42 eV below the conduction-band bottom. That isn't among the levels above, since the state at a charge of +3 misses being stable by 0.38 eV where it comes nearest. In that state, with one unpaired electron and 67% of the atoms' spin on three Cd, one Si and three S, it has 4 S at 2.17 to 2.23 Å. The guest has a host atom's site at a charge of +2 but not at +3, so the zero-phonon line and any relaxation energy include that rearrangement, which a capture may not bring about."], "on DD-RSH-CAM": ["Our DFT code then relaxed the perfect cell and eight of the defect's structures in DD-RSH-CAM, on the same lattice. The perfect cell's atoms hardly moved. The valence-band top is the perfect cell's highest level, moved by DD-RSH-CAM's step from its k-point to the true top, and the gap of 2.7 eV is DD-RSH-CAM's by our DFT code. DD-RSH-CAM's share of exact exchange falls from 100% at short range to 18% at long range, which is the inverse of the crystal's electronic permittivity, and is half way between at 0.4 Å.", "At each structure's end our DFT code searched for a lower electronic state, with the net spin free. The atoms were held in that search, so it can miss a state that is lower only once they have moved. For the states that count it found none more than 0.03 eV lower.", "With r²SCAN, VASP also relaxed the states that are stable or nearly so in a larger supercell, of 128 atoms whose images lie 16.6 Å apart, and corrected them likewise. That changed their energies by 0.00 eV at +4, −0.02 eV at +3, +0.13 eV at +2, −0.05 eV at +1, −0.02 eV at 0 and −0.01 eV at −1. DD-RSH-CAM wasn't run in that cell, and its energies at those charges are given the same changes. Any other charge takes the change of the nearest one that was repeated.", "As the Fermi level rises through the gap, the defect's charge goes from +4 to +2, then 0. (+4/+2) lies 1.44 eV above the valence-band top and 1.24 eV below the conduction-band bottom. It takes more than one electron at once (negative U), and there the charge +3 lies 0.43 eV higher. (+2/0) lies 2.32 eV above the valence-band top and 0.36 eV below the conduction-band bottom. It takes more than one electron at once, but there the charge +1 lies 0.03 eV higher, so near that a negative U isn't shown. No negative state was found to be stable in the gap (though the crossing (0/−1) lies only 0.16 eV inside the conduction band).", "Counting from the valence-band top, the study from r²SCAN's energies, in HSE06's gap of 2.1 eV, has (+4/+2) at 0.98 eV; (+2/0) at 1.81 eV. That puts (+4/+2) 1.13 eV and (+2/0) 0.29 eV below HSE06's conduction-band bottom.", "At a charge of +2, it has 3 S at 2.19 Å and 1 Cd at 2.50 Å, and one Cd atom has moved 2.5 Å away from it. At a charge of +4, it has 4 S at 2.15 to 2.18 Å, and one Cd atom has moved 3.0 Å away from it. At a charge of 0, it has 1 S at 2.05 Å, and one S atom has moved 1.8 Å away from it.", "The defect's own relaxation in DD-RSH-CAM gained 0.01 eV at +4, 0.01 eV at +3, 0.01 eV at +2, 0.01 eV at +1, 0.01 eV at 0, 0.02 eV at −1 and 0.02 eV at −2.", "The following capture's numbers are only for information, and aren't settled, since one of its two states isn't counted as stable. At a charge of +3 the defect can capture an electron from the conduction-band bottom, which frees 1.66 eV. Its luminescence isn't settled, since a carrier has a wide orbital, which in so small a cell gains too much by exchange with itself, so these numbers are only for information. The atoms then rearrange, by 32.9 amu^½ Å in mass-weighted distance, and give 1.37 eV to phonons, so the emission peaks at 0.30 eV. Of that relaxation, 0.19 eV is the correction for the cell's size, mostly for the ions' polarisation beyond it. The motion and its forces are only those within the cell. An atom moves by 1.5 Å or more, even to the nearest copy of the final structure. Any error in DD-RSH-CAM's gap passes into these energies. So this capture's relaxation probably includes a step from one well to another, which one pair of parabolas doesn't describe, and no phonon energy, Huang–Rhys factor, barrier or width is given. The two charges' structures weren't found in matching places and orientations, and copies that are alike in the crystal can differ in energy in this supercell at its one k-point. So the final state was relaxed again from its copy nearest the initial structure, and ended 0.19 eV higher. The relaxation above is to the state as first found, and is unsure by at least that difference, which is 14% of it. This capture is at the level (+3/+2), 1.02 eV above the valence-band top and 1.66 eV below the conduction-band bottom. That isn't among the levels above, since the state at a charge of +3 misses being stable by 0.43 eV where it comes nearest. In that state, with one unpaired electron and 67% of the atoms' spin on three Cd, one Si and three S, it has 4 S at 2.17 to 2.22 Å. The guest has a host atom's site at a charge of +2 but not at +3, so the zero-phonon line and any relaxation energy include that rearrangement, which a capture may not bring about."]}, "run_times": ["HSE06 single point, with a search for lower states, in our DFT code, 2 runs (54 to 55 atoms): 80 to 143 s each on 8 vCPUs (AMD EPYC).", "HSE06 relaxation, with a search for lower states, in our DFT code, 10 runs (54 to 55 atoms): 67 to 1,474 s each on 8 vCPUs (AMD EPYC, Intel Xeon).", "HSE06 band edges of the host in our DFT code (2 atoms): 5 s on 16 vCPUs (AMD EPYC).", "DD-RSH-CAM single point, with a search for lower states, in our DFT code, 2 runs (54 to 55 atoms): 150 to 201 s each on 8 vCPUs (AMD EPYC).", "DD-RSH-CAM relaxation, with a search for lower states, in our DFT code, 10 runs (54 to 55 atoms): 152 to 2,368 s each on 8 vCPUs (AMD EPYC, Intel Xeon).", "DD-RSH-CAM band edges of the host in our DFT code (2 atoms): 7 s on 16 vCPUs (AMD EPYC).", "HSE06 single point of a reference in our DFT code (2 atoms): 7 s on 8 vCPUs (AMD EPYC).", "r²SCAN single point, with a search for lower states, in our DFT code, 4 runs (54 to 55 atoms): 39 to 171 s each on 8 vCPUs (AMD EPYC, Intel Xeon).", "r²SCAN single point of a reference in our DFT code (2 atoms): 2 s on 8 vCPUs (AMD EPYC)."]}